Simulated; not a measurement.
{"formula": "Li3BO3", "space_group": "P2_1/c", "property": "lattice thermal conductivity", "of": {"temperature_K": 600}, "method": {"name": "the phonons' Boltzmann equation with three-phonon, four-phonon and isotope scattering, and wave-like tunnelling between branches, on forces from r²SCAN", "program": "The DFT code, phono3py 4.13 and FourPhonon 1.3, with our own scripts for the force constants", "known_error": "In our test of r²SCAN near 300 K on 7 crystals with such strongly damped phonons, it was typically a factor of 1.4 from the measured value, and mostly too low."}, "notes": ["The conductivity is a mean over directions, for the perfect lattice as it is at 0 K, whether or not that survives to this temperature.", "The force constants were fitted to the forces in 70 randomly displaced supercells, with Born charges found by perturbation theory with r²SCAN.", "The strongest bonds set the cubic forces' share, which says little of a loosely held atom.", "The carriers' medians are weighted by the heat that each mode carries, and that of the free path needn't be the product of the other two. These medians follow whichever modes still carry the heat, so more scattering can raise them.", "Branches are counted from the lowest at each wavevector.", "The phonons' mesh has 165 wavevectors, and a listed mode's share of the heat is that of all its equivalent wavevectors together. The modes nearest Γ also stand for the longer waves that the mesh misses, so their shares, and those of the lowest frequencies, depend on the mesh.", "Tunnelling between branches is in the conductivity, and is left out of the shares of the heat and of the medians.", "An element's sites are numbered in the order in which the structure lists them.", "Wavevectors q are in the reciprocal axes of the conventional cell.", "The remaining notes are on the crystal's structure and ground state.", "The gap in r²SCAN is typically 20 to 30% too narrow, by our tests."], "caution": "Some of these results are doubtful; see the notes after them.", "values": {"conductivity_W_per_m_K": 3.8, "conductivity_by_axis_W_per_m_K": {"a": 3.9, "b": 3.2, "c": 4.2}, "principal_conductivities_W_per_m_K": [3.2, 3.8, 4.3], "isotopically_pure_conductivity_W_per_m_K": 3.9, "conductivity_in_100_nm_grains_W_per_m_K": 3.4, "conductivity_by_axis_within_one_100_nm_grain_W_per_m_K": {"a": 3.5, "b": 2.9, "c": 3.6}, "frequency_below_which_heat_is_carried_in_100_nm_grains_cm-1": {"50%": 101, "90%": 273}, "percent_of_heat_by_the_lowest_three_branches_in_100_nm_grains": 63, "lattice_thermal_diffusivity_mm2_per_s": 0.92, "isochoric_heat_capacity_MJ_per_m3_K": 4.14, "heat_carriers": {"median_free_path_nm": 12, "median_speed_km_per_s": 4.1, "median_lifetime_ps": 2.6, "percent_of_heat_capacity_that_carries_half_the_heat": 0.6}, "frequency_below_which_heat_is_carried_cm-1": {"50%": 88, "90%": 257}, "percent_of_heat_by_frequency_cm-1": {"0 to 50": 13, "50 to 100": 43, "100 to 150": 21, "150 to 200": 8, "200 to 250": 5, "250 to 300": 4, "300 to 350": 1, "350 to 400": 1, "400 to 450": 1, "over 450": 5}, "percent_of_heat_by_branch": {"1": 30, "2": 23, "3": 15, "4": 6, "5": 3, "6": 1, "7 to 84": 22}, "modes_that_carry_the_most_heat": [{"branch": 3, "at": "q = (1/11, 0, 0)", "equivalent_wavevectors": 2, "frequency_cm-1": 68, "speed_km_per_s": 7.3, "lifetime_ps": 5.3, "percent_of_heat": 3.6}, {"branch": 1, "at": "q = (0, 0, 1/5)", "equivalent_wavevectors": 2, "frequency_cm-1": 36, "speed_km_per_s": 4.5, "lifetime_ps": 15, "percent_of_heat": 3.1}, {"branch": 1, "at": "q = (1/11, 1/3, 0)", "equivalent_wavevectors": 4, "frequency_cm-1": 64, "speed_km_per_s": 4.1, "lifetime_ps": 6.7, "percent_of_heat": 3.0}, {"branch": 2, "at": "q = (0, 0, 1/5)", "equivalent_wavevectors": 2, "frequency_cm-1": 47, "speed_km_per_s": 5.7, "lifetime_ps": 9.0, "percent_of_heat": 3.0}, {"branch": 2, "at": "q = (1/11, 0, 0)", "equivalent_wavevectors": 2, "frequency_cm-1": 44, "speed_km_per_s": 4.6, "lifetime_ps": 11, "percent_of_heat": 2.9}, {"branch": 1, "at": "q = (1/11, 0, −1/5)", "equivalent_wavevectors": 2, "frequency_cm-1": 51, "speed_km_per_s": 5.1, "lifetime_ps": 8.7, "percent_of_heat": 2.7}, {"branch": 4, "at": "q = (0, 1/3, 0)", "equivalent_wavevectors": 2, "frequency_cm-1": 103, "speed_km_per_s": 7.3, "lifetime_ps": 2.6, "percent_of_heat": 2.6}, {"branch": 1, "at": "q = (1/11, 1/3, −1/5)", "equivalent_wavevectors": 4, "frequency_cm-1": 68, "speed_km_per_s": 4.1, "lifetime_ps": 5.9, "percent_of_heat": 2.4}], "heat_capacity_weighted_anharmonic_linewidth_percent_of_frequency": 6.1, "cubic_forces_at_classical_thermal_displacements_percent_of_harmonic": 22, "four_phonon_percent_of_heat_carrying_phonons_scattering": 14, "tunnelling_percent_of_conductivity": 27}, "structure": {"cell": {"a": 3.24, "b": 9.143, "c": 8.272, "beta": 101}, "sites": [["Li", "4e", 0.0087, 0.2324, 0.4826], ["Li", "4e", 0.2239, 0.0231, 0.8879], ["Li", "4e", 0.4076, 0.5729, 0.8671], ["B", "4e", 0.302, 0.1861, 0.2458], ["O", "4e", 0.1363, 0.1736, 0.7215], ["O", "4e", 0.2725, 0.0935, 0.1118], ["O", "4e", 0.4728, 0.1375, 0.4015]], "relaxed_in": "r²SCAN", "starting_structure": "a measured one from the Crystallography Open Database"}, "ground_state": {"method": "r²SCAN", "program": "dft", "energy_above_hull_meV_per_atom": 0, "magnetic_order": "none"}, "notes_on_the_results": {"notes": ["The direction of the lowest principal value lies along b.", "The conductivity would be 13% higher without four-phonon scattering, and unchanged in the relaxation-time approximation.", "Our own correction for the longest sound waves, which phono3py's mesh samples poorly, gives 13% of the conductivity.", "The grains' walls are taken to scatter every phonon. The conductivity in grains includes 1.0 W/(m K) of tunnelling, which was calculated again with the walls' scattering added to the modes' widths. The values by axis within one grain include tunnelling.", "Tunnelling isn't calculated again for the mean values without four-phonon scattering and with one isotope of each element, but is held at 1.0 W/(m K).", "By the fitted force constants, the lowest optical mode at Γ is 121 cm⁻¹, moving the atoms mostly along a, with 67% of its kinetic energy on O (35% on O3 and 30% on O1), 23% on Li (13% on Li1) and 11% on B; and the lowest mode of the waves that double the cell, at q = (0, 1/2, 0), is 64 cm⁻¹, moving the atoms mostly along a, with 62% of its kinetic energy on O (21% on O1 and 21% on O3), 26% on Li and 12% on B. A mode can be low because its atoms are heavy, so these shares needn't show which atom is held most loosely.", "At 600 K its phonons are strongly damped. Heat then also shifts their frequencies, which is left out, and can change the value by a third or more.", "A separate calculation of its harmonic spectrum, by frozen waves, found no imaginary mode at its own wavevectors."]}, "run_times": {"this_property": ["Drawing of randomly displaced supercells: 4 s on 4 vCPUs (AMD EPYC).", "r²SCAN single point, 72 runs: from 6 s (112 atoms, 4 k-points) to 24 s (140 atoms, 12 k-points) on 16 vCPUs (AMD EPYC), summing to 13 min.", "r²SCAN single point, 2 runs (84 atoms, 4 k-points): 7 to 10 s each on 4 vCPUs (AMD EPYC).", "r²SCAN DFPT permittivity and Born charges with their ground state (28 atoms, 48 k-points, further k-points of its own for the field's response): 13 s on 16 vCPUs (AMD EPYC).", "phono3py and FourPhonon, phonon Boltzmann transport with three-phonon scattering and randomly sampled four-phonon processes, after a fit of force constants to given forces (28 atoms, 165 three-phonon q-points): 27 min on 16 vCPUs (AMD EPYC).", "Together these used 11 vCPU-hours."]}}